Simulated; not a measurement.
{"formula": "Ag2CdSiSe2S2", "space_group": "C2", "property": "barrier to an ion's migration", "of": {"ion": "Ag", "charge": 1, "mechanism": "interstitial", "path": "the easiest"}, "method": {"name": "HSE06 in a supercell, on paths from nudged elastic bands in the learned potential PET-MAD", "program": "The DFT code, with UPET 0.3.1 and ASE 3.30 for the paths", "known_error": "In our tests on 21 barriers of charged defects in insulators, nearly all of them vacancies, HSE06 missed the measured one by 0.16 eV on average and was too low in 17, where r²SCAN missed by 0.13 eV."}, "notes": ["The barrier is the least energy, above the lowest form of one isolated interstitial, at which the hops that were found join into an endless path. The energy to make the interstitial, its binding to other defects, and zero-point motion are left out.", "The supercell has 48 atoms and repeats every 10.8 Å, with the crystal's lattice held. The interstitial is made by adding Ag⁺, against a uniform background charge, so no polaron goes with it. The lattice is r²SCAN's, and HSE06's own could give another barrier. The potential has no notion of charge, so its own energies may be those of another charge.", "The potential's own figures and the hops' lengths come from structures that the learned potential PET-MAD relaxed and DFT didn't. The potential was trained on r²SCAN, and has no notion of charge.", "HSE06 samples the supercell's whole zone with one special k-point.", "The search follows a limited number of forms and hops, and can miss a lower path.", "Fixed settings of the search for hops, unless a run says otherwise: BFGS relaxes the defect's forms to 0.015 eV/Å or for 150 steps, whichever comes first. Each hop is first relaxed halfway along, in up to 5 of the roomiest ways past the atoms in between. Only hops that may bear on a barrier, and a few more, get a band, by one of those ways. Another way gets one only if its middle lies below that band's top, so a lower way can be missed. A band starts with 5 to 9 images between its ends, and has springs of 1 eV/Å² and the improved tangent. FIRE moves it to 0.3 eV/Å or for 25 steps, and then, with its top image climbing and looser limits for the others, to 0.04 eV/Å or for 80 steps. A band that passes a resting place is split there. A top image that hasn't settled is then moved on its own, by BFGS. A hop is given up if its ends relax to other places, if over 0.12 eV/Å is left on its top image, or if an atom jumps over 2.2 Å between images. In a larger cell BFGS relaxes each form and saddle to 0.01 eV/Å or for 110 steps, with a saddle kept from moving along its unstable mode, or along its band if none is found. It counts as lost there if its fastest atom's distance to one of its 4 nearest neighbours changes by over 0.3 Å. Any band still running 120 minutes into the search is stopped, and so is any relaxation at 180 minutes.", "Fixed settings of the denser bands in PET-MAD: up to 12 hops that still have no saddle, and may decide the easiest path or the barrier that was asked for, get such bands from two starts, and keep the lower. Those have 7 to 35 images between their ends, whatever number the run has set, and springs of 5 eV/Å². FIRE moves them whole for up to 250 steps, and only then do their top images climb, by BFGS. They are given up 220 minutes into the search, and in this potential the search's other two limits on time are 180 minutes longer than usual.", "Fixed settings of DFT's correction of a hop: it takes up to 10 quasi-Newton steps, which start from the potential's force constants and move no atom over 0.2 Å. They end once the next is predicted to change the energy by under 0.02 eV, or 0.06 after the last that is allowed, and that change is added. A saddle whose first forces reach 0.15 eV/Å (rms) is also tested by a step off it, if any step is left. HSE06 takes its own such steps after the semilocal functional's, from that one's geometry and force constants wherever it has settled the cell.", "The remaining notes are on the crystal's structure and ground state.", "r²SCAN puts Cu's and Ag's filled d levels too high, so such a compound's gap is typically 0.6 to 1.1 eV too narrow, and can close."], "caution": "Some of these results are doubtful; see the notes after them.", "structure": {"cell": {"a": 13.061, "b": 5.675, "c": 5.685, "beta": 115.06}, "sites": [["Ag", "4c", 0.2498, 0, 0.2875], ["Cd", "2a", 0, 0.5184, 0], ["Si", "2b", 0, 0.0255, 0.5], ["Se", "4c", 0.1207, 0.7959, 0.8344], ["S", "4c", 0.1065, 0.2337, 0.3819]], "relaxed_in": "r²SCAN", "starting_structure": "a calculated one from the Open Quantum Materials Database"}, "values": {"barrier_eV": 0.11, "path_crosses_the_crystal": "in the (2 0 −1) plane", "hops_calculated_in_DFT": [{"between": "form B and form C", "atoms_move_by_Å": [1.09, 0.81], "saddle_above_the_lowest_form_eV": 0.06}, {"between": "form B and form D", "atoms_move_by_Å": [2.98, 2.53], "saddle_above_the_lowest_form_eV": 0.11}, {"between": "form B and form B", "atoms_move_in_step": false, "atoms_move_by_Å": [2.53, 2.24], "saddle_above_the_lowest_form_eV": 0.11}, {"between": "form B and form D", "length_Å": 2.83, "saddle_above_the_lowest_form_eV": 0.13}, {"between": "form B and form A", "atoms_move_by_Å": [3.11, 2.53], "saddle_above_the_lowest_form_eV": 0.13}, {"between": "form C and form A", "atoms_move_in_step": false, "atoms_move_by_Å": [4.32, 1.86], "saddle_above_the_lowest_form_eV": 0.15}, {"between": "form B and form B", "length_Å": 3.45, "saddle_above_the_lowest_form_eV": 0.29}], "energy_above_the_lowest_form_eV": {"form B": 0.0, "form C": 0.06, "form D": 0.08, "form A": 0.11}, "neighbours_of_the_ion_that_moves_fastest_at_the_saddle": {"at_the_limiting_saddle": "1 S at 2.42 Å and 2 Se at 2.65 to 2.70 Å", "nearest_other_atom_there": "Ag at 2.75 Å", "nearest_S_there_had_they_not_moved": "2.31 Å", "nearest_S_when_it_is_on_its_lattice_site": "2 at 2.52 Å"}, "by_the_learned_potential_alone": {"barrier_without_size_correction_eV": 0.11, "energies_along_the_limiting_hop_without_size_correction_eV": [0.02, 0.11, 0.1, 0.1, 0.08, 0.08, 0.08, 0.07, 0.03]}}, "ground_state": {"method": "r²SCAN", "program": "dft", "energy_above_hull_meV_per_atom": 33, "magnetic_order": "none"}, "notes_on_the_results": {"notes": ["As the potential relaxes it in this supercell, without DFT, the interstitial can rest in several forms. Form A is at (0.50, 0.00, 0.35), with 1 S at 2.39 Å, 1 Se at 2.49 Å and 1 Cd at 2.76 Å (1 atom of Cd has moved 1.0 Å). Form B, which is 0.01 eV higher, is at (0.33, 0.80, 0.08), with 3 Se at 2.69 to 2.87 Å, 3 S at 2.93 to 3.41 Å, 1 Cd at 3.02 Å, 1 Si at 3.03 Å and 2 Ag at 2.77 Å. Form C, which is 0.05 eV higher, is a pair of Ag atoms 2.76 Å apart, in place of one on a site of Ag. Form D, which is 0.07 eV higher, is at (0.00, 0.54, 0.50), with 2 S at 2.60 Å, 2 Se at 2.64 Å, 2 Si at 2.93 to 3.00 Å and 2 Ag at 2.88 Å.", "The barrier isn't corrected for the strain between the defect and its periodic copies, which is often worth 0.1 eV. The potential's correction, from a cell of 288 atoms (20.5 Å), wasn't applied, since not every form and saddle could be followed into that cell.", "For comparison, r²SCAN by the DFT code puts the limiting saddle 0.10 eV above the same form of the interstitial, in the same supercell, where HSE06 has 0.11.", "On the interstitial as r²SCAN had relaxed it, HSE06 found forces of 0.09 eV/Å (rms), and took 1 step, which moved atoms by up to 0.15 Å. On the saddle as r²SCAN had relaxed it, HSE06 found forces of 0.09 eV/Å (rms), and took 1 step, which moved atoms by up to 0.17 Å.", "Of 40 candidate hops, the potential has a finished band for 33. With no correction for the cell's size, it has the limiting hop's top at 0.11 eV. The lowest hops that this calculation left to the potential are one from form D to form A, of 0.91 Å, with its top at 0.14 eV; one from form B to form C, in which 3 atoms move together, by 3.21, 2.53 and 1.86 Å, at 0.18 eV; one from form B to form C, in which 3 atoms move together, by 3.11, 2.53 and 1.86 Å, at 0.18 eV. Those with no finished band include one from form C to form D, in which 3 atoms move, by 3.11, 2.98 and 1.86 Å, whose roughly relaxed middle lies at 0.17 eV.", "In the supercell the potential has 0.19 eV for the saddle that limits its own easiest path, and on the same structures, with no atom moved, a second potential, PET-OMat, has 0.10 eV."]}, "run_times": {"this_property": ["HSE06 single point, 23 runs: from 12 s (8 atoms, 32 k-points) to 58 s (49 atoms, 1 k-point, charged cell) on 16 vCPUs (AMD EPYC), summing to 18 min.", "r²SCAN single point, 23 runs: from 9 s (8 atoms, 32 k-points) to 29 s (49 atoms, 1 k-point, charged cell) on 4 vCPUs (AMD EPYC), summing to 8.8 min.", "The learned potential PET-MAD, relaxations and nudged elastic bands for an interstitial's hops, then single points of the smaller cell in PET-OMat (49 atoms, at least 33 paths, minima and saddles relaxed again with 289 atoms): 49 min on 16 vCPUs (AMD EPYC).", "The learned potential PET-MAD, finite-difference Hessian to precondition DFT's steps, 11 runs (49 atoms): 33 to 48 s each on 4 vCPUs (AMD EPYC), summing to 7.3 min.", "Together these used 19 vCPU-hours."]}}